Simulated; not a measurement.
{"material": "amorphous Sb₅₅Sn₇Se₃₈", "nominal_atomic_percent": {"Sb": 55.0, "Se": 38.0, "Sn": 7.0}, "how_its_cells_were_made": "A learned potential (a NEP) cooled 6 melts of about 100 atoms (starting temperature 1200 K) at 0.7 to 2.1 K/ps, under 0.3 GPa, and another, PET-MAD, annealed them. VASP, in r²SCAN+rVV10 without spin, then relaxed each glass's atoms and volume at 0 K. The melts were cooled under a load, which was chosen to bring six trial glasses near their measured densities. So fast a quench leaves more disorder than a real glass has, and the composition may really crystallise or unmix.", "cell": "Number 1 of 6. One cell's values scatter about the glass's.", "atoms_in_the_cell": {"Sb": 54, "Se": 37, "Sn": 7}, "structure": {"method": "A learned potential's quench, last relaxed in r²SCAN+rVV10 by our DFT code.", "cubic_cell_side_angstrom": 14.378, "positions_angstrom": {"Sb": [[1.12, 4.1, 5.82], [4.6, 11.68, 6.73], [12.63, 1.31, 6.13], [13.4, 5.67, 7.07], [9.33, 2.31, 9.8], [7.49, 2.75, 2.74], [10.36, 11.25, 10.22], [4.33, 9.94, 1.38], [12.86, 14.37, 0.12], [5.9, 7.55, 7.73], [14.09, 10.45, 1.1], [2.0, 3.04, 9.65], [9.58, 1.87, 13.28], [6.67, 6.83, 2.33], [9.24, 3.34, 5.14], [8.22, 8.1, 9.5], [12.24, 1.94, 9.79], [7.21, 0.38, 12.31], [2.28, 1.6, 1.1], [14.13, 12.59, 5.62], [4.01, 0.35, 11.88], [11.45, 3.59, 7.46], [9.35, 13.0, 6.11], [6.05, 0.43, 4.5], [11.52, 10.37, 7.69], [6.77, 8.87, 0.21], [4.55, 2.99, 13.47], [0.14, 2.2, 13.62], [6.95, 10.0, 6.52], [4.16, 12.63, 4.01], [0.56, 10.69, 9.88], [12.54, 8.07, 2.66], [14.01, 5.49, 13.26], [1.09, 0.72, 11.38], [5.49, 10.83, 11.02], [10.0, 1.45, 1.69], [1.68, 6.62, 3.58], [1.37, 10.62, 4.34], [0.37, 13.15, 8.39], [0.39, 12.48, 13.41], [5.26, 4.51, 4.16], [2.11, 14.33, 5.23], [7.63, 2.57, 7.41], [3.86, 7.44, 5.41], [12.13, 12.15, 2.42], [1.93, 6.81, 9.6], [2.31, 7.9, 0.99], [9.25, 7.57, 4.94], [10.34, 7.77, 7.6], [2.52, 9.73, 6.85], [4.63, 12.89, 14.21], [4.44, 5.9, 0.59], [0.37, 0.73, 3.04], [6.94, 14.2, 7.18]], "Se": [[8.01, 12.23, 3.95], [4.46, 2.34, 5.43], [13.87, 7.97, 12.34], [7.68, 11.05, 8.86], [7.8, 5.59, 5.8], [12.86, 11.49, 11.39], [7.17, 12.2, 12.9], [11.54, 4.88, 12.65], [11.22, 10.12, 4.01], [13.85, 5.65, 1.46], [4.2, 8.73, 9.28], [4.31, 12.85, 9.94], [5.35, 8.96, 3.81], [10.39, 0.6, 4.78], [9.92, 9.02, 11.63], [13.5, 2.85, 4.05], [3.22, 4.38, 2.46], [10.47, 7.79, 0.81], [14.06, 5.15, 9.57], [0.02, 8.39, 4.83], [0.88, 2.0, 7.39], [11.22, 14.38, 12.47], [5.81, 1.38, 0.66], [10.2, 11.74, 0.66], [3.54, 10.75, 13.02], [4.37, 2.01, 9.32], [6.6, 3.64, 11.99], [2.09, 13.29, 1.01], [8.02, 4.75, 1.06], [8.61, 14.23, 10.16], [13.51, 8.98, 8.63], [3.15, 5.28, 11.32], [5.74, 7.51, 12.63], [12.19, 13.92, 8.64], [2.9, 5.43, 7.57], [8.83, 5.61, 10.07], [11.3, 6.12, 4.15]], "Sn": [[9.0, 9.92, 2.43], [8.21, 13.51, 1.51], [10.91, 5.03, 1.24], [11.84, 6.88, 10.63], [5.36, 4.53, 9.66], [8.07, 5.95, 12.65], [11.98, 9.58, 13.51]]}}, "density": {"method": "The volume that VASP's r²SCAN+rVV10 gave after the learned potential's quench.", "known_error": "It was about 4% under the measured density in 32 chalcogenide glasses and films.", "g_per_cm3": 5.77}, "thermal_conductivity": {"method": "Calculated by the harmonic theory of Allen and Feldman, in r²SCAN+rVV10 without spin, by our plane-wave PAW DFT code. That relaxed the cell's atoms again at its volume, to 0.003 eV/Å, and found its force constants by perturbation theory, at 300 eV and Γ. They were interpolated to 4×4×4 wavevectors. The long-ranged forces of the Born charges are left out in this cell, where the filled and empty levels at that k-point, which may be a defect's, lie within 0.5 eV, and the levels there are smeared by 0.05 eV. A mode's diffusivity sums its couplings to the others by the heat flux, and we gave that sum's delta function a Gaussian's standard deviation of 0.33 meV, which is four spacings of the lower half of the modes. The modes have Bose–Einstein statistics, and the structure is frozen at every temperature. Anharmonicity, the long free paths of sound waves, any electrons' heat and a film's interfaces are left out.", "known_error": "It usually reads low, and it failed its check on changes. For about 35 chalcogenide glasses and films at room temperature, it gave a median of about 0.75 of the measured value, and 0.6 to 1.15 for eight in ten. Most bulk selenides read about 0.7, as did Ge₂Sb₂Te₅, the best-measured film, while one laboratory's films and two Te-rich glasses mostly read high. It followed the changes among bulk Ge–Ga–Se glasses, but among like tellurides it did worse than assuming none. Other temperatures are unchecked, and many such glasses soften or crystallise below 600 K.", "at_300_k_w_per_m_k": 0.187, "along_x_y_and_z_at_300_k_w_per_m_k": [0.18, 0.184, 0.196], "by_temperature_w_per_m_k": {"100 K": 0.171, "150 K": 0.18, "200 K": 0.184, "250 K": 0.186, "300 K": 0.187, "400 K": 0.188, "500 K": 0.188, "600 K": 0.189}}, "notes_on_the_results": {"remarks": ["3 of the 6 melts showed Bragg peaks at first, and ended amorphous only when cooled again, faster."]}, "run_times": ["r²SCAN+rVV10 relaxation, perturbation theory and Allen–Feldman sums in our DFT code (98 atoms): 924 s on 16 vCPUs (AMD EPYC)."]}